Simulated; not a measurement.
{"formula": "Sc4FeAg3", "space_group": "P4/mmm", "property": "magnetocrystalline anisotropy and orbital moments", "method": {"name": "r²SCAN with spin–orbit coupling, in the projected form, by second variation, summed by tetrahedra", "program": "dft", "known_error": "On 20 ferromagnetic metals in our tests, given their measured structures and orders, it had the measured easy direction for 16 and the anisotropy constant within a factor of two for 10, but another order can reverse its sign. r²SCAN has no unique form for spins that can tilt. On 60 random magnets with small cells, in the DFT code but with smearing, older PAW data and coarser k-meshes, the spin–orbit part in its multicollinear form, which we trust less, differed from the projected form's by a median of 21%, and had the other sign for 6. In the projected form, second variation came within 10% of self-consistent runs for 56 of the 58 of those that had both."}, "notes": ["The anisotropy is for 0 K, and includes the dipolar energy. We haven't tested the orbital moments against measurements.", "An element's sites are numbered as they come in the structure.", "The remaining notes are on the crystal's structure and ground state.", "r²SCAN puts the magnetic metals Cr, Fe and Co too low in energy beside many of their compounds, so one that has been made can seem unstable, most of all where that element is among its competing phases.", "r²SCAN can give a metal moments that are too large, or that the real one lacks, and can choose the wrong order."], "caution": "Some of these results are doubtful; see the notes after them.", "structure": {"cell": {"a": 3.307, "c": 13.951}, "sites": [["Sc", "2g", 0, 0, 0.11], ["Sc", "2g", 0, 0, 0.3711], ["Fe", "1c", 0.5, 0.5, 0], ["Ag", "1d", 0.5, 0.5, 0.5], ["Ag", "2h", 0.5, 0.5, 0.2428]], "relaxed_in": "r²SCAN", "starting_structure": "a calculated one from the Alexandria database"}, "values": {"anisotropy_constant_MJ_per_m3": -0.12, "anisotropy_energy_meV_per_magnetic_atom": -0.12, "easy_plane_at_right_angles_to": "c", "direction_is_clear_of_the_k_point_error": true, "spin_magnetisation_T": 0.09, "orbital_moments_μB": {"spins along c": {"Sc1": -0.001, "Fe": 0.056}, "spins along a": {"Sc1": -0.004, "Fe": 0.061}}}, "ground_state": {"method": "r²SCAN", "program": "dft", "energy_above_hull_meV_per_atom": 50, "magnetic_order": "ferromagnetic"}, "notes_on_the_results": {"notes": ["Spin–orbit coupling is added to the collinear state by second variation. In r²SCAN the spin moments within atomic spheres are Sc1 −0.35, Fe 2.41 μB. The magnetic atoms are taken to be those of Fe.", "The spins lie in the plane at right angles to c. Along c they cost 0.118 meV per magnetic atom more, so K = −0.124 MJ/m³, to within about 0.047 from the k-points and how they are summed.", "In meV per magnetic atom, the energy along a less that along c is made of −0.011 from spin–orbit coupling in second variation with smearing, −0.086 from removing the smearing and −0.021 from the dipolar fields between the atoms (without a sample's shape). Half the change in each element's spin–orbit energy is Sc +0.009, Fe −0.052, Ag +0.039. That splits what two elements cause together equally between them, and would add up to the first part if second order were exact. The shares leave out what removing the smearing adds, so they are at best a rough guide to which element causes the anisotropy.", "Orbital moments are means over a site's atoms, projected on orthogonalised (Löwdin) atomic orbitals, in second variation, and positive where parallel to the atom's spin.", "The anisotropy field 2|K|/M would be 3.57 T, but no field, magnetic hardness or energy product is given as a value where μ₀M is under 0.2 T.", "The elements' parts nearly cancel, so second variation may be far off a self-consistent result.", "The dipolar part is summed over the spin density of the run without spin–orbit coupling. It leaves out each atom's field on itself, taking an atom to be all the points that lie nearest to it. With touching spheres as the atoms, it would be −0.020 meV per magnetic atom, in place of −0.021.", "In its projected form, r²SCAN sees the spin density only along the direction that is being tested, so a tilt of the spins away from that direction has no exchange field.", "By the DFT code's own check, second variation's spin–orbit part may be off even in sign, through terms of higher order in the coupling or too coarse a k-mesh.", "The finest k-mesh has 2,904 points. The directions' energies are summed on it by tetrahedra, which have no smearing but converge more slowly with the k-mesh. The density, the spin and orbital moments and the elements' shares have a Gaussian smearing of 0.1 eV. The PAW data and the cutoff, of 561 eV, are the defaults of the DFT code."]}, "run_times": {"this_property": ["r²SCAN single point (8 atoms, 363 k-points, spin-polarised): 68 s on 4 vCPUs (Intel Xeon).", "NumPy and SciPy, dipolar sum over the spin density: 11 s on 4 vCPUs (Intel Xeon).", "r²SCAN single point with force-theorem magnetic anisotropy, continued from the converged state (8 atoms, 363 k-points, 2,904-point k-mesh for the non-self-consistent bands, spin-polarised): 10 min on 4 vCPUs (Intel Xeon).", "Together these used 46 vCPU-minutes."]}}